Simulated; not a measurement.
{"formula": "C19H3Cl9N2S2", "space_group": "P-1", "property": "relaxed structure and formation energy", "method": {"name": "r²SCAN+rVV10", "program": "dft", "known_error": "On molecular and organic crystals with hydrogen in our tests, none with a Hubbard U, it put 14 formation energies 0.1 eV per atom below their measured enthalpies, and made volumes 5% too small, on average. Its competing phases and elements may have used any of our builds. Put on one zero, their energies agreed within 0.13 meV per atom in nine of ten, but about one magnetic run in fifty ended in another state."}, "notes": ["The hull is built from a list of measured and predicted phases of these elements, in the same method. Most of those were relaxed by a learned potential and then loosely by DFT, which in a few left the potential's cell as it was.", "The cohesive energy is relative to free atoms, and not to free molecules.", "An organic compound can lie far above the hull and still keep, since its bonds change only over high barriers.", "The groups are judged by their atoms' distances, and leave out bonds to metals.", "A label such as C1 counts that element's sites, in the structure's order.", "The formation energy is relative to graphite, H₂ molecules, N₂ molecules, orthorhombic S₈ and Cl₂ molecules.", "Our list of phases has no other structure of this formula, so none was compared."], "caution": "Some of these results are doubtful; see the notes after them.", "structure": {"cell": {"a": 8.229, "b": 11.132, "c": 11.815, "alpha": 87.88, "beta": 78.17, "gamma": 84.91}, "sites": [["C", "2i", 0.0078, 0.0352, 0.1564], ["C", "2i", 0.1193, 0.8866, 0.8903], ["C", "2i", 0.2069, 0.4581, 0.5375], ["C", "2i", 0.2215, 0.6888, 0.5125], ["C", "2i", 0.2388, 0.4443, 0.976], ["C", "2i", 0.2448, 0.9319, 0.215], ["C", "2i", 0.27, 0.3456, 0.4922], ["C", "2i", 0.2652, 0.566, 0.4803], ["C", "2i", 0.2859, 0.7822, 0.4401], ["C", "2i", 0.2924, 0.5586, 0.9836], ["C", "2i", 0.3063, 0.3724, 0.88], ["C", "2i", 0.3808, 0.5487, 0.3753], ["C", "2i", 0.3853, 0.333, 0.3849], ["C", "2i", 0.398, 0.7609, 0.3322], ["C", "2i", 0.4056, 0.6064, 0.891], ["C", "2i", 0.4306, 0.4358, 0.321], ["C", "2i", 0.431, 0.415, 0.7938], ["C", "2i", 0.4571, 0.6427, 0.3052], ["C", "2i", 0.4636, 0.539, 0.7914], ["H", "2i", 0.0716, 0.8553, 0.9785], ["H", "2i", 0.1617, 0.8072, 0.8372], ["H", "2i", 0.2262, 0.9382, 0.8889], ["N", "2i", 0.0219, 0.0677, 0.7908], ["N", "2i", 0.1124, 0.8723, 0.2419], ["S", "2i", 0.2126, 0.0695, 0.146], ["S", "2i", 0.4451, 0.8824, 0.2334], ["Cl", "2i", 0.0604, 0.4585, 0.6637], ["Cl", "2i", 0.0855, 0.7293, 0.6387], ["Cl", "2i", 0.0944, 0.3898, 0.0872], ["Cl", "2i", 0.2061, 0.2182, 0.5673], ["Cl", "2i", 0.2174, 0.2424, 0.8645], ["Cl", "2i", 0.2146, 0.6431, 0.1036], ["Cl", "2i", 0.2295, 0.9284, 0.4818], ["Cl", "2i", 0.4719, 0.191, 0.3473], ["Cl", "2i", 0.4856, 0.7389, 0.9123]], "relaxed_in": "r²SCAN+rVV10", "before_relaxation": {"source": "a measured one from the Crystallography Open Database", "space_group": "P-1", "cell": {"a": 8.319, "b": 11.207, "c": 12.001, "alpha": 87.17, "beta": 77.45, "gamma": 84.56}, "sites": [["C", "2i", 0.0109, 0.0306, 0.1604], ["C", "2i", 0.1163, 0.8908, 0.8837], ["C", "2i", 0.2069, 0.4609, 0.5371], ["C", "2i", 0.2249, 0.6898, 0.5116], ["C", "2i", 0.2419, 0.4454, 0.9751], ["C", "2i", 0.2471, 0.9311, 0.2146], ["C", "2i", 0.2674, 0.3497, 0.4946], ["C", "2i", 0.2675, 0.5684, 0.4798], ["C", "2i", 0.2888, 0.7817, 0.4399], ["C", "2i", 0.2958, 0.5578, 0.9797], ["C", "2i", 0.309, 0.3741, 0.8796], ["C", "2i", 0.3794, 0.5516, 0.375], ["C", "2i", 0.3803, 0.3359, 0.3866], ["C", "2i", 0.4003, 0.7608, 0.331], ["C", "2i", 0.4089, 0.6051, 0.8874], ["C", "2i", 0.4266, 0.4382, 0.3238], ["C", "2i", 0.4318, 0.4144, 0.7936], ["C", "2i", 0.4546, 0.6438, 0.3044], ["C", "2i", 0.4655, 0.5369, 0.7902], ["H", "2i", 0.0793, 0.8778, 0.9664], ["H", "2i", 0.1333, 0.8136, 0.8461], ["H", "2i", 0.2204, 0.929, 0.868], ["N", "2i", 0.0191, 0.0707, 0.7896], ["N", "2i", 0.1197, 0.8693, 0.2411], ["S", "2i", 0.2111, 0.0673, 0.1486], ["S", "2i", 0.4475, 0.883, 0.2332], ["Cl", "2i", 0.0611, 0.4631, 0.664], ["Cl", "2i", 0.0924, 0.7308, 0.6381], ["Cl", "2i", 0.0968, 0.3924, 0.0859], ["Cl", "2i", 0.2019, 0.2231, 0.5698], ["Cl", "2i", 0.2178, 0.2452, 0.8676], ["Cl", "2i", 0.2193, 0.6423, 0.0986], ["Cl", "2i", 0.2353, 0.9284, 0.4794], ["Cl", "2i", 0.4627, 0.1942, 0.3506], ["Cl", "2i", 0.4877, 0.7371, 0.9064]]}}, "values": {"formation_energy_eV_per_atom": 0.044, "energy_above_hull_meV_per_atom": 239, "cohesive_energy_eV_per_atom": 5.13, "band_gap_eV": 1.93, "gap_is_direct": false, "least_direct_gap_eV": 1.95, "density_g_per_cm3": 2.02, "volume_Å3_per_atom": 15.07, "magnetic_order": "none", "covalent_groups_of_non_metals_per_formula_unit": {"C19H3Cl9N2S2": 1}, "dimensions_of_bonding": 0, "is_polar": false, "nearest_neighbours_Å": {"C–H": 1.09, "C–N": 1.3, "C–C": 1.38, "C–Cl": 1.71, "C–S": 1.73}, "neighbours": {"C1": "1 N at 1.30 Å, 1 C at 1.48 Å (N–C–C 123°) and 1 S at 1.74 Å", "C2": "3 H at 1.09 Å and 1 C at 1.48 Å", "C3, C4, C5, C7, C9, C10, C11, C13 and C15": "2 C at 1.38 to 1.43 Å (119 to 122° apart) and 1 Cl at 1.71 to 1.72 Å", "C6": "1 N at 1.30 Å and 2 S at 1.73 and 1.74 Å", "C8, C12, C16, C17, C18 and C19": "3 C at 1.38 to 1.46 Å", "C14": "2 C at 1.39 and 1.43 Å (118° apart) and 1 S at 1.77 Å", "H1, H2 and H3": "1 C at 1.09 Å", "N1 and N2": "1 C at 1.30 Å and 1 N at 1.36 Å (C–N–N 112 to 114°)", "S1 and S2": "2 C at 1.73 to 1.77 Å (87 to 100° apart)", "Cl1, Cl2, Cl3, Cl4, Cl5, Cl6, Cl7, Cl8 and Cl9": "1 C at 1.71 to 1.72 Å"}, "lowest_mixture_of_other_formulas": [{"formula": "C", "share_of_atoms": 0.483}, {"formula": "C2Cl6", "space_group": "Pnma", "share_of_atoms": 0.238, "formation_energy_eV_per_atom": -0.301, "structure_is_from": "the Materials Project"}, {"formula": "NH4Cl", "space_group": "P-43m", "share_of_atoms": 0.129, "formation_energy_eV_per_atom": -0.706, "structure_is_from": "the Materials Project"}, {"formula": "S2Cl2", "space_group": "Fdd2", "share_of_atoms": 0.114, "formation_energy_eV_per_atom": -0.269, "structure_is_from": "the Materials Project"}, {"formula": "N2", "space_group": "P4_2/mnm", "share_of_atoms": 0.036, "formation_energy_eV_per_atom": -0.047, "structure_is_from": "the Materials Project"}], "energy_above_that_mixture_meV_per_atom": 239}, "measured": ["Measured at 173 K: a = 8.319 Å, b = 11.207 Å, c = 12.001 Å, α = 87.17°, β = 77.45° and γ = 84.56° (Fang et al., Chemistry of Materials, 2009; COD 4001059). The relaxed volume is 2.9% smaller. In the measured cell, the relaxed fractional coordinates put every atom but H within 0.10 Å of its measured place, and every H within 0.30 Å. A measured place of H is often rough, above all where it was found with X-rays, which hardly see H and put it too near the atom that it is bonded to."], "notes_on_the_results": {"notes": ["DFT reaches this structure both by itself and after a learned potential has taken the relaxation's first steps. No distortion of lower symmetry was looked for, except any that an order of spins or orbitals brings, so the crystal may be unstable against one.", "The strongest bonds, judged by their lengths, form separate C₁₉H₃N₂S₂Cl₉ groups, and the shortest contact between those is H–Cl at 2.74 Å. Between atoms other than H it is N–Cl at 2.90 Å.", "No moments survive from a start with parallel spins.", "The band gap is indirect, from the zone-boundary point k = (0.5, 0, 0) to the zone-boundary point k = (0, 0.5, 0). The least direct gap lies at the zone-boundary point k = (0, 0.5, 0). Here k is in the reciprocal axes of the conventional cell.", "In our tests on crystals of molecules, so narrow a gap in r²SCAN+rVV10 was typically 25 to 40% narrower than HSE06's, which may itself be too narrow."]}, "run_times": {"relaxation_and_ground_state": ["The learned potential PET-MAD, first guess at the structure, which DFT may not use (70 atoms): 54 s on 4 vCPUs (AMD EPYC).", "r²SCAN+rVV10 single point, 2 runs (70 atoms, 12 k-points, spin-polarised): 28 to 30 s each on 16 vCPUs (Intel Xeon).", "r²SCAN+rVV10 relaxation, 4 runs (70 atoms): from 31 s (12 k-points, 2 steps) to 98 s (12 k-points, 15 steps) on 16 vCPUs (Intel Xeon), summing to 4.0 min.", "r²SCAN+rVV10 single point with band energies, 2 runs (70 atoms, 12 k-points): 60 s (bands at 39 k-points) and 75 s (bands at 68 k-points) on 16 vCPUs (Intel Xeon).", "Together these used 2.0 vCPU-hours."]}}